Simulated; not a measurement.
{"formula": "GaAsO4", "space_group": "P3_121", "property": "orbital make-up of the electronic states", "method": {"name": "r²SCAN, with Löwdin's projections of the states", "program": "our DFT code", "known_error": "In our tests on 61 crystals, our DFT code and VASP agreed within 0.05 eV on a centre and 1 point on a share nine times in ten, but another choice of orbitals often changes a share by 10 to 60% of itself, and typically moves a centre by 0.1 eV, or by 0.3 for an early metal's d and 0.7 for a metal's p."}, "notes": ["Our DFT code projects the states on free atoms' orbitals, made orthogonal by Löwdin's method, and our own script averages over energy, so counts and shares are approximate.", "A shell's centre is the mean energy of the middle 80% of its filled states, over all its element's atoms, and its marks are the means around their 10% and 90% points. Its count includes its share of the bonds, so a formally empty shell has one too.", "What a shell has below the lowest energy that is counted, as in the 2s bands of N, O and F, is left out, so its count can be short.", "Energies are from the valence-band top, and states are counted down to −12 eV, or −17 for Ga 4s and As 4s. A shell may have gaps between its marks, so its centre is a mean and needn't be a level. Weight in a distant band can pull a mark far out, and the centre too.", "The shares of the highest filled and the lowest empty state are means over any states that are degenerate with them. Those within 0.3 eV can differ, since a flatter band nearby can outweigh that state.", "The rest of the states lies in shells that aren't named, such as most elements' outer s, or in no orbital, as between the atoms.", "The remaining notes are on the crystal's structure and ground state.", "The gap in r²SCAN is typically 20 to 30% too narrow, by our tests."], "values": {"filled_shells": {"Ga 4s": {"electrons_per_atom": 0.5, "centre_eV": -6.04, "lower_mark_eV": -8.5, "upper_mark_eV": -2.5}, "Ga 4p": {"electrons_per_atom": 0.8, "centre_eV": -3.43, "lower_mark_eV": -6.4, "upper_mark_eV": -1.2}, "As 4s": {"electrons_per_atom": 0.5, "centre_eV": -8.17, "lower_mark_eV": -10.4, "upper_mark_eV": -6.3}, "As 4p": {"electrons_per_atom": 1.1, "centre_eV": -4.24, "lower_mark_eV": -5.8, "upper_mark_eV": -1.9}, "O 2p": {"electrons_per_atom": 4.9, "centre_eV": -1.88, "lower_mark_eV": -5.6, "upper_mark_eV": -0.2}}, "shares_within_0.3_eV_of_the_valence_band_top_percent": {"O 2p": 98, "the rest": 2}, "shares_within_0.3_eV_of_the_conduction_band_bottom_percent": {"Ga 4s": 33, "As 4s": 23, "O 2p": 20, "Ga 4p": 3, "As 4p": 1, "the rest": 21}, "shares_of_the_highest_filled_state_percent": {"O 2p": 98, "the rest": 2}, "shares_of_the_lowest_empty_state_percent": {"Ga 4s": 36, "As 4s": 24, "O 2p": 19, "the rest": 21}}, "structure": {"cell": {"a": 4.999, "c": 11.441}, "sites": [["Ga", "3a", 0.4511, 0, "1/3"], ["As", "3b", 0.4492, 0, "5/6"], ["O", "6c", 0.0801, 0.6826, 0.2835], ["O", "6c", 0.1015, 0.7044, 0.7949]], "relaxed_in": "r²SCAN", "starting_structure": "a measured one from the Crystallography Open Database"}, "ground_state": {"method": "r²SCAN", "program": "our DFT code", "energy_above_hull_meV_per_atom": 0, "magnetic_order": "none"}, "run_times": {"this_property": ["Our DFT code, r²SCAN single point with density of states (18 atoms, 108 k-points, 845-point k-mesh for the density of states): 17 s on 16 vCPUs (AMD EPYC)."]}}